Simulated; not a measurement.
{"formula": "C7H7IO2", "space_group": "P2_1", "property": "effective masses", "method": {"name": "r²SCAN+rVV10 without spin–orbit coupling or phonons, as the bare bands' conductivity masses, averaged over each edge's carriers at 300 K", "program": "The DFT code and BoltzTraP2 26.3.1"}, "notes": ["A carrier's mass is the harmonic mean over directions.", "The distance to the next band is the least at one k-point, among the states within 0.1 eV of the edge.", "Spin–orbit coupling on its heavy atoms can change the masses markedly.", "Values are capped at 50 mₑ. A heavier mass is only rough, and the interpolation's noise can make it far too light.", "Coordinates of k are in the reciprocal axes of the conventional cell.", "The remaining notes are on the crystal's structure and ground state.", "In a crystal of molecules, the gap in r²SCAN+rVV10 was typically 35 to 45% narrower than by G₀W₀ in our tests."], "structure": {"cell": {"a": 7.428, "b": 5.745, "c": 8.747, "beta": 102.15}, "sites": [["C", "2a", 0.0101, 0, 0.166], ["C", "2a", 0.0504, 0.9369, 0.6795], ["C", "2a", 0.1358, 0.3572, 0.3063], ["C", "2a", 0.1625, 0.1593, 0.233], ["C", "2a", 0.1768, 0.5524, 0.8013], ["C", "2a", 0.2066, 0.8136, 0.7854], ["C", "2a", 0.3326, 0.4403, 0.9186], ["H", "2a", 0.1704, 0.4728, 0.6858], ["H", "2a", 0.2176, 0.8925, 0.9013], ["H", "2a", 0.2983, 0.1035, 0.221], ["H", "2a", 0.3081, 0.2547, 0.9292], ["H", "2a", 0.3328, 0.8501, 0.7446], ["H", "2a", 0.3457, 0.5204, 0.0338], ["H", "2a", 0.4628, 0.4613, 0.8809], ["O", "2a", 0.0414, 0.8266, 0.095], ["O", "2a", 0.0728, 0.0953, 0.5934], ["I", "2a", 0.3532, 0.5757, 0.4095]], "relaxed_in": "r²SCAN+rVV10", "starting_structure": "a measured one from the Crystallography Open Database"}, "values": {"electron_mass_mₑ": 4.7, "electron_masses_by_direction_mₑ": {"along b": 1.6, "at 8° from [101]": "over 50", "at 18° from [10−1]": "over 50"}, "electron_density_of_states_mass_mₑ": 14, "effective_density_of_conduction_states_at_300_K_per_cm3": 1.3e+21, "conduction_bottom_at": "near k = (0.36, 0.46, −0.43)", "distance_to_the_next_conduction_band_eV": 0.0, "hole_mass_mₑ": 3.8, "hole_masses_by_direction_mₑ": {"along b": 2.0, "at 6° from the normal to the bc plane": 4.5, "at 6° from c": 16}, "hole_density_of_states_mass_mₑ": 6.0, "effective_density_of_valence_states_at_300_K_per_cm3": 3.7e+20, "valence_top_at": "near k = (0, 0.33, 0)", "distance_to_the_next_valence_band_eV": 0.0}, "ground_state": {"method": "r²SCAN+rVV10", "program": "dft", "energy_above_hull_meV_per_atom": 245, "magnetic_order": "none"}, "notes_on_the_results": {"notes": ["Electrons, whose edge lies at a point near k = (0.36, 0.46, −0.43): 1.62 mₑ along b, 65 at 8° from [101] and 290 at 18° from [10−1], with a harmonic mean of 4.72. Their density-of-states mass, with all bands and valleys, is 14.2 mₑ. At the edge's own wavevector, the next band lies 0.03 eV higher. Among the states within 0.1 eV of the edge, that vertical distance falls to zero."], "on_the_method": {"known_error": "We have no test on crystals of molecules or on bands as narrow as its electrons' and holes', whose masses depend strongly on the functional, and whose real carriers often hop as small polarons."}}, "run_times": {"this_property": ["r²SCAN+rVV10 single point with band energies, 7 runs (34 atoms, 24 k-points): from 6 s (bands at 2 k-points) to 50 s (bands at 320 k-points) on 16 vCPUs (Intel Xeon), summing to 3.4 min.", "BoltzTraP2, band interpolation and Boltzmann transport (34 atoms, 6 bands, 798 irreducible k-points): 23 s on 4 vCPUs (AMD EPYC).", "Together these used 55 vCPU-minutes."]}}